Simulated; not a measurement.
{"series": "Core levels after adsorption of TaF5 on hydroxylated amorphous oxides", "what_changes": "the oxide", "about": "These values are gathered from the members' own records, and the series may have further members that aren't given here. A pair of members is compared in the methods that have both. The methods disagree on it if two put it in opposite orders, each by more than any stated margin, and it's otherwise too close to tell if one is within that margin. Signs are counted likewise. A percentage is null where the mean size is within the margin. Agreement between methods doesn't show that they're right.", "quantities": [{"quantity": "Ta 4f7/2 binding energy from the clean face's vacuum level, in eV", "methods_and_checks": ["Plane-wave PAW DFT in VASP 6.6.1, as the difference of total energies with and without a core hole, corrected on a surface for the hole's periodic images. Each functional takes the same structure, which r²SCAN+rVV10 in our DFT code relaxed, mostly from a learned potential's proposal. Each element's binding energies are tied to one measured line, so the functionals' agreement on their size shows little, and it's their changes between members that test them. The runs have a frozen core, and on our test molecules r²SCAN's 2p shifts of Al, Si, P and S were on average 6 to 7% larger than all-electron PySCF's, by up to 0.6 eV, and some metals' were off by as large a share or more. A small shift whose initial- and final-state parts nearly cancel can be off by a larger one. A member with unlike atoms of an element gives the sort that its note names. Unless the quantity names an element, that atom can be of another element from one member to the next, as the one that binds comes first. Outside metals each face has its own zero, its vacuum level, so a change of binding energy between faces includes that of their potentials, and spectra wouldn't show it as it stands. Members can differ in their site and coverage, and their own records have the known errors."], "members": [{"member": "amorphous Al₂O₃ with 7.2 OH per nm²", "note": "4f7/2 of Ta in TaF5, bonded to 5 F, and to 3 O of the surface; its sort is unchecked against measurements", "r²SCAN": 32.69, "HSE06": 32.83, "PBEsol": 32.0}, {"member": "amorphous SiO₂ with 4.1 OH per nm²", "note": "4f7/2 of Ta in TaF5, bonded to 5 F, and to O of the surface; its sort is unchecked against measurements", "r²SCAN": 34.57, "HSE06": 34.74, "PBEsol": 33.85}, {"member": "amorphous HfO₂ with 6.7 OH per nm²", "note": "4f7/2 of Ta in TaF5, bonded to 5 F, and to 2 O of the surface; its own record has a doubt; its sort is unchecked against measurements. Its energy was slow to settle, probably as electrons drifted into a level that the hole pulls down, so every functional's value may include some or all of that transfer.", "r²SCAN": 32.68, "HSE06": 32.86, "PBEsol": 32.02}], "agreement": {"margin": 0.1, "all methods": {"on_each_member's_sign": {"agree": 3, "disagree": 0}, "on_each_pair's_order": {"agree": 2, "disagree": 0, "too_close_to_tell": 1}}, "HSE06 against r²SCAN": {"on_each_member's_sign": {"agree": 3, "disagree": 0}, "on_each_pair's_order": {"agree": 2, "disagree": 0, "too_close_to_tell": 1}, "mean_difference": 0.163, "mean_absolute_difference_as_percent_of_the_mean_size": 0.5, "mean_absolute_difference_in_changes_between_members_as_percent_of_their_mean_size": 2.1}, "PBEsol against r²SCAN": {"on_each_member's_sign": {"agree": 3, "disagree": 0}, "on_each_pair's_order": {"agree": 2, "disagree": 0, "too_close_to_tell": 1}, "mean_difference": -0.69, "mean_absolute_difference_as_percent_of_the_mean_size": 2.1, "mean_absolute_difference_in_changes_between_members_as_percent_of_their_mean_size": 3.2}}}, {"quantity": "shift from free TaF5's Ta bonded to 5 F, in eV", "methods_and_checks": ["Plane-wave PAW DFT in VASP 6.6.1, as the difference of total energies with and without a core hole, corrected on a surface for the hole's periodic images. Each functional takes the same structure, which r²SCAN+rVV10 in our DFT code relaxed, mostly from a learned potential's proposal. Each element's binding energies are tied to one measured line, so the functionals' agreement on their size shows little, and it's their changes between members that test them. The runs have a frozen core, and on our test molecules r²SCAN's 2p shifts of Al, Si, P and S were on average 6 to 7% larger than all-electron PySCF's, by up to 0.6 eV, and some metals' were off by as large a share or more. A small shift whose initial- and final-state parts nearly cancel can be off by a larger one. A member with unlike atoms of an element gives the sort that its note names. Unless the quantity names an element, that atom can be of another element from one member to the next, as the one that binds comes first. Outside metals each face has its own zero, its vacuum level, so a change of binding energy between faces includes that of their potentials, and spectra wouldn't show it as it stands. Members can differ in their site and coverage, and their own records have the known errors."], "members": [{"member": "amorphous Al₂O₃ with 7.2 OH per nm²", "note": "4f7/2 of Ta in TaF5, bonded to 5 F, and to 3 O of the surface; counted from free TaF5's Ta bonded to 5 F; its sort is unchecked against measurements", "r²SCAN": -3.29, "HSE06": -3.31, "PBEsol": -3.33}, {"member": "amorphous SiO₂ with 4.1 OH per nm²", "note": "4f7/2 of Ta in TaF5, bonded to 5 F, and to O of the surface; counted from free TaF5's Ta bonded to 5 F; its sort is unchecked against measurements", "r²SCAN": -1.41, "HSE06": -1.4, "PBEsol": -1.48}, {"member": "amorphous HfO₂ with 6.7 OH per nm²", "note": "4f7/2 of Ta in TaF5, bonded to 5 F, and to 2 O of the surface; counted from free TaF5's Ta bonded to 5 F; its own record has a doubt; its sort is unchecked against measurements. Its energy was slow to settle, probably as electrons drifted into a level that the hole pulls down, so every functional's value may include some or all of that transfer.", "r²SCAN": -3.3, "HSE06": -3.28, "PBEsol": -3.31}], "agreement": {"margin": 0.1, "all methods": {"on_each_member's_sign": {"agree": 3, "disagree": 0}, "on_each_pair's_order": {"agree": 2, "disagree": 0, "too_close_to_tell": 1}}, "HSE06 against r²SCAN": {"on_each_member's_sign": {"agree": 3, "disagree": 0}, "on_each_pair's_order": {"agree": 2, "disagree": 0, "too_close_to_tell": 1}, "mean_difference": 0.00333, "mean_absolute_difference_as_percent_of_the_mean_size": 0.6, "mean_absolute_difference_in_changes_between_members_as_percent_of_their_mean_size": 2.1}, "PBEsol against r²SCAN": {"on_each_member's_sign": {"agree": 3, "disagree": 0}, "on_each_pair's_order": {"agree": 2, "disagree": 0, "too_close_to_tell": 1}, "mean_difference": -0.04, "mean_absolute_difference_as_percent_of_the_mean_size": 1.5, "mean_absolute_difference_in_changes_between_members_as_percent_of_their_mean_size": 3.2}}}, {"quantity": "F 1s binding energy from the clean face's vacuum level, in eV", "methods_and_checks": ["Plane-wave PAW DFT in VASP 6.6.1, as the difference of total energies with and without a core hole, corrected on a surface for the hole's periodic images. Each functional takes the same structure, which r²SCAN+rVV10 in our DFT code relaxed, mostly from a learned potential's proposal. Each element's binding energies are tied to one measured line, so the functionals' agreement on their size shows little, and it's their changes between members that test them. The runs have a frozen core, and on our test molecules r²SCAN's 2p shifts of Al, Si, P and S were on average 6 to 7% larger than all-electron PySCF's, by up to 0.6 eV, and some metals' were off by as large a share or more. A small shift whose initial- and final-state parts nearly cancel can be off by a larger one. A member with unlike atoms of an element gives the sort that its note names. Unless the quantity names an element, that atom can be of another element from one member to the next, as the one that binds comes first. Outside metals each face has its own zero, its vacuum level, so a change of binding energy between faces includes that of their potentials, and spectra wouldn't show it as it stands. Members can differ in their site and coverage, and their own records have the known errors."], "members": [{"member": "amorphous Al₂O₃ with 7.2 OH per nm²", "note": "1s of F in TaF5, bonded to Ta, and to Al of the surface; its sort is unchecked against measurements", "r²SCAN": 690.22, "HSE06": 690.19, "PBEsol": 690.17}, {"member": "amorphous SiO₂ with 4.1 OH per nm²", "note": "1s of F in TaF5, bonded to Ta; the mean of 4 at 691.48 and 1 at 692.08 in r²SCAN; its sort is unchecked against measurements", "r²SCAN": 691.6, "HSE06": 691.61, "PBEsol": 691.55}, {"member": "amorphous HfO₂ with 6.7 OH per nm²", "note": "1s of F in TaF5, bonded to Ta, and to Hf of the surface; the mean of 1 at 689.77 and 1 at 690.41 in r²SCAN; its sort is unchecked against measurements", "r²SCAN": 690.09, "HSE06": 690.07, "PBEsol": 690.03}], "agreement": {"margin": 0.1, "all methods": {"on_each_member's_sign": {"agree": 3, "disagree": 0}, "on_each_pair's_order": {"agree": 3, "disagree": 0}}, "HSE06 against r²SCAN": {"on_each_member's_sign": {"agree": 3, "disagree": 0}, "on_each_pair's_order": {"agree": 3, "disagree": 0}, "mean_difference": -0.0133, "mean_absolute_difference_as_percent_of_the_mean_size": 0.0, "mean_absolute_difference_in_changes_between_members_as_percent_of_their_mean_size": 2.6}, "PBEsol against r²SCAN": {"on_each_member's_sign": {"agree": 3, "disagree": 0}, "on_each_pair's_order": {"agree": 3, "disagree": 0}, "mean_difference": -0.0533, "mean_absolute_difference_as_percent_of_the_mean_size": 0.0, "mean_absolute_difference_in_changes_between_members_as_percent_of_their_mean_size": 0.7}}}, {"quantity": "shift from free TaF5's F bonded to Ta, in eV", "methods_and_checks": ["Plane-wave PAW DFT in VASP 6.6.1, as the difference of total energies with and without a core hole, corrected on a surface for the hole's periodic images. Each functional takes the same structure, which r²SCAN+rVV10 in our DFT code relaxed, mostly from a learned potential's proposal. Each element's binding energies are tied to one measured line, so the functionals' agreement on their size shows little, and it's their changes between members that test them. The runs have a frozen core, and on our test molecules r²SCAN's 2p shifts of Al, Si, P and S were on average 6 to 7% larger than all-electron PySCF's, by up to 0.6 eV, and some metals' were off by as large a share or more. A small shift whose initial- and final-state parts nearly cancel can be off by a larger one. A member with unlike atoms of an element gives the sort that its note names. Unless the quantity names an element, that atom can be of another element from one member to the next, as the one that binds comes first. Outside metals each face has its own zero, its vacuum level, so a change of binding energy between faces includes that of their potentials, and spectra wouldn't show it as it stands. Members can differ in their site and coverage, and their own records have the known errors."], "members": [{"member": "amorphous Al₂O₃ with 7.2 OH per nm²", "note": "1s of F in TaF5, bonded to Ta, and to Al of the surface; counted from free TaF5's F bonded to Ta (the mean of 5 such atoms, at 693.10 eV in r²SCAN, which lie from 692.56 to 693.46); its sort is unchecked against measurements", "r²SCAN": -2.88, "HSE06": -2.93, "PBEsol": -2.91}, {"member": "amorphous SiO₂ with 4.1 OH per nm²", "note": "1s of F in TaF5, bonded to Ta; the mean of 4 at -1.61 and 1 at -1.02 in r²SCAN; counted from free TaF5's F bonded to Ta (the mean of 5 such atoms, at 693.10 eV in r²SCAN, which lie from 692.56 to 693.46); its sort is unchecked against measurements", "r²SCAN": -1.5, "HSE06": -1.51, "PBEsol": -1.53}, {"member": "amorphous HfO₂ with 6.7 OH per nm²", "note": "1s of F in TaF5, bonded to Ta, and to Hf of the surface; the mean of 1 at -3.33 and 1 at -2.69 in r²SCAN; counted from free TaF5's F bonded to Ta (the mean of 5 such atoms, at 693.10 eV in r²SCAN, which lie from 692.56 to 693.46); its sort is unchecked against measurements", "r²SCAN": -3.01, "HSE06": -3.05, "PBEsol": -3.05}], "agreement": {"margin": 0.1, "all methods": {"on_each_member's_sign": {"agree": 3, "disagree": 0}, "on_each_pair's_order": {"agree": 3, "disagree": 0}}, "HSE06 against r²SCAN": {"on_each_member's_sign": {"agree": 3, "disagree": 0}, "on_each_pair's_order": {"agree": 3, "disagree": 0}, "mean_difference": -0.0333, "mean_absolute_difference_as_percent_of_the_mean_size": 1.4, "mean_absolute_difference_in_changes_between_members_as_percent_of_their_mean_size": 2.6}, "PBEsol against r²SCAN": {"on_each_member's_sign": {"agree": 3, "disagree": 0}, "on_each_pair's_order": {"agree": 3, "disagree": 0}, "mean_difference": -0.0333, "mean_absolute_difference_as_percent_of_the_mean_size": 1.4, "mean_absolute_difference_in_changes_between_members_as_percent_of_their_mean_size": 0.7}}}, {"quantity": "shift from the substrate's own line, of a surface atom that the species has changed, in eV", "methods_and_checks": ["Plane-wave PAW DFT in VASP 6.6.1, as the difference of total energies with and without a core hole, corrected on a surface for the hole's periodic images. Each functional takes the same structure, which r²SCAN+rVV10 in our DFT code relaxed, mostly from a learned potential's proposal. Each element's binding energies are tied to one measured line, so the functionals' agreement on their size shows little, and it's their changes between members that test them. The runs have a frozen core, and on our test molecules r²SCAN's 2p shifts of Al, Si, P and S were on average 6 to 7% larger than all-electron PySCF's, by up to 0.6 eV, and some metals' were off by as large a share or more. A small shift whose initial- and final-state parts nearly cancel can be off by a larger one. A member with unlike atoms of an element gives the sort that its note names. Unless the quantity names an element, that atom can be of another element from one member to the next, as the one that binds comes first. Outside metals each face has its own zero, its vacuum level, so a change of binding energy between faces includes that of their potentials, and spectra wouldn't show it as it stands. Members can differ in their site and coverage, and their own records have the known errors."], "members": [{"member": "amorphous Al₂O₃ with 7.2 OH per nm²", "note": "1s of surface O bonded to 3 Al, and to Ta of the species; its sort is unchecked against measurements", "r²SCAN": 0.09, "HSE06": 0.15, "PBEsol": 0.12}, {"member": "amorphous SiO₂ with 4.1 OH per nm²", "note": "1s of surface O bonded to H and Si, and to Ta of the species; its sort is unchecked against measurements", "r²SCAN": 0.98, "HSE06": 1.06, "PBEsol": 0.96}, {"member": "amorphous HfO₂ with 6.7 OH per nm²", "note": "4f7/2 of surface Hf bonded to 6 O, and to F of the species; its sort is unchecked against measurements", "r²SCAN": 0.26, "HSE06": 0.28, "PBEsol": 0.23}], "agreement": {"margin": 0.1, "all methods": {"on_each_member's_sign": {"agree": 2, "disagree": 0, "too_close_to_tell": 1}, "on_each_pair's_order": {"agree": 3, "disagree": 0}}, "HSE06 against r²SCAN": {"on_each_member's_sign": {"agree": 2, "disagree": 0, "too_close_to_tell": 1}, "on_each_pair's_order": {"agree": 3, "disagree": 0}, "mean_difference": 0.0533, "mean_absolute_difference_as_percent_of_the_mean_size": 12.0, "mean_absolute_difference_in_changes_between_members_as_percent_of_their_mean_size": 6.7}, "PBEsol against r²SCAN": {"on_each_member's_sign": {"agree": 2, "disagree": 0, "too_close_to_tell": 1}, "on_each_pair's_order": {"agree": 3, "disagree": 0}, "mean_difference": -0.00667, "mean_absolute_difference_as_percent_of_the_mean_size": 6.0, "mean_absolute_difference_in_changes_between_members_as_percent_of_their_mean_size": 6.7}}}]}